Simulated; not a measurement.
{"formula": "Ti2VZn", "space_group": "P4/mmm", "property": "magnetocrystalline anisotropy and orbital moments", "method": {"name": "r²SCAN with spin–orbit coupling, in the projected form, by second variation, summed by tetrahedra", "program": "dft", "known_error": "On 20 ferromagnetic metals in our tests, given their measured structures and orders, it had the measured easy direction for 16 and the anisotropy constant within a factor of two for 10, but another order can reverse its sign. r²SCAN has no unique form for spins that can tilt. On 60 random magnets with small cells, in the DFT code but with smearing, older PAW data and coarser k-meshes, the spin–orbit part in its multicollinear form, which we trust less, differed from the projected form's by a median of 21%, and had the other sign for 6. In the projected form, second variation came within 10% of self-consistent runs for 56 of the 58 of those that had both."}, "notes": ["In the calculated order, spins are opposed in all of the V–V pairs at 3.16 Å and in none at 4.47 Å. The real crystal's pattern can be another.", "The anisotropy is for 0 K, and includes the dipolar energy. We haven't tested the orbital moments against measurements.", "The remaining notes are on the crystal's structure and ground state.", "r²SCAN can give a metal moments that are too large, or that the real one lacks, and can choose the wrong order."], "caution": "The crystal's structure or ground state is in some doubt; see the notes after the results.", "values": {"anisotropy_constant_MJ_per_m3": 0.083, "anisotropy_energy_meV_per_magnetic_atom": 0.032, "easy_axis": "c", "direction_is_clear_of_the_k_point_error": true, "orbital_moments_μB": {"spins along c": {"V": -0.023}, "spins along a": {"V": -0.02}}}, "structure": {"cell": {"a": 3.159, "c": 6.291}, "sites": [["Ti", "2g", 0, 0, 0.2505], ["V", "1c", 0.5, 0.5, 0], ["Zn", "1d", 0.5, 0.5, 0.5]], "relaxed_in": "r²SCAN", "starting_structure": "a calculated one from the Alexandria database"}, "ground_state": {"method": "r²SCAN", "program": "dft", "energy_above_hull_meV_per_atom": 0, "magnetic_order": "antiferromagnetic"}, "notes_on_the_results": {"notes": ["Spin–orbit coupling is added to the collinear state by second variation. In r²SCAN the spin moments within atomic spheres are V ±1.97, Zn ±0.03 μB.", "The easy axis is c. Spins at right angles to it, along a, cost 0.0325 meV per magnetic atom more, so K = 0.083 MJ/m³, to within about 0.007 from the k-points and how they are summed.", "In meV per magnetic atom, the energy along a less that along c is made of +0.0177 from spin–orbit coupling in second variation with smearing, −0.0052 from removing the smearing and +0.0200 from the dipolar fields between the atoms (without a sample's shape). Half the change in each element's spin–orbit energy is Ti +0.0221, V −0.0119, Zn +0.0075. That splits what two elements cause together equally between them, and would add up to the first part if second order were exact.", "Orbital moments are means over a site's atoms, projected on orthogonalised (Löwdin) atomic orbitals, in second variation, and positive where parallel to the atom's spin.", "The dipolar part is summed over the spin density of the run without spin–orbit coupling. It leaves out each atom's field on itself, taking an atom to be all the points that lie nearest to it. With touching spheres as the atoms, it would be +0.0202 meV per magnetic atom, in place of +0.0200.", "In its projected form, r²SCAN sees the spin density only along the direction that is being tested, so a tilt of the spins away from that direction has no exchange field.", "The finest k-mesh has 3,456 points. The directions' energies are summed on it by tetrahedra, which have no smearing but converge more slowly with the k-mesh. The density, the spin and orbital moments and the elements' shares have a Gaussian smearing of 0.1 eV. The PAW data and the cutoff, of 429 eV, are the defaults of the DFT code.", "The remaining notes are on the crystal's structure and ground state.", "Against the structure on which the magnetic orders were first compared, the lowest one's relaxation strains the crystal by up to 1.7% and shifts atoms by up to 0.05 Å."]}, "run_times": {"this_property": ["r²SCAN single point (8 atoms, 432 k-points, spin-polarised): 12 s on 4 vCPUs (Intel Xeon).", "NumPy and SciPy, dipolar sum over the spin density: 3 s on 4 vCPUs (Intel Xeon).", "r²SCAN single point with force-theorem magnetic anisotropy, continued from the converged state (8 atoms, 432 k-points, 3,456-point k-mesh for the non-self-consistent bands, spin-polarised): 1.8 min on 4 vCPUs (Intel Xeon).", "Together these used 8.2 vCPU-minutes."]}}